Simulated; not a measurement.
{"material": "amorphous Zn₀.₉Hf₀.₁O₁.₁ on Ge", "family": "amorphous insulators on silicon, germanium and other cubic channels", "design": {"channel": "Ge", "host": "Zn", "guest": "Hf", "share": 0.1, "nitrogen": 0}, "what": "one periodic stack of amorphous Zn₀.₉Hf₀.₁O₁.₁ and Ge(001), with two interfaces", "formula": "Hf8Zn70Ge88O102", "method": "A stack is periodic, with two abrupt interfaces on Ge(001), and has no native oxide, interlayer, hydrogen or fixed charge. The insulator has just enough extra anions to take the electrons of the faces' cut bonds. The insulator was melted and quenched between the faces by the learned potential PET-MAD, with every mass set to 25 u, under restraints that keep the channel whole, its back bonds free of anions, the anions apart and the film unpolarised. Then r²SCAN relaxed it for up to about eight steps at one k-point, with the channel's inner planes held, and lined up the two sides by the potentials at their atoms. The insulator's edges are medians over 6 cells of the glass alone, which PET-MAD quenched and r²SCAN relaxed. They are from PBE0 with 1/ε∞ of exact exchange, in one snapshot of PET-MAD's zero-point and 300 K vibrations. The channel's edges are HSE06's at r²SCAN's lattice, with the valence edge raised as spin–orbit coupling raises r²SCAN's. The code is our DFT code, but for the channel's lattice and spin–orbit shift and the glass's ε∞, which are VASP's.", "check_against_measurements": {"summary": "This method failed its check, against internal photoemission from one group on 12 channels and photoemission from seven groups on silicon. Between channels, a change in the insulator's conduction edge over the channel's valence edge was 0.68 eV off (root mean square), where 0.5 was allowed and predicting no change gives 0.70. A change of insulator was 0.69 eV off for electrons, against 0.64, and 0.87 for holes, against 0.92. Without silica, both were about twice as far off as predicting no change. Against internal photoemission, the conduction edges of insulators other than silica lay 0.5 eV too low on silicon, on average, and 0.5 eV too high on germanium. Barriers for holes were 0.7 eV too high on average, and Al₂O₃'s and HfO₂'s on silicon 0.9 to 2.3 eV too high. Nine of the alloy channels weren't compared, SiGe among them. The channel's gap, which the barrier for electrons subtracts, is unchecked, as are the density, the permittivity and the bonds.", "properties": {}}, "caveats": ["The potential feels no long-range field, and it sets where the ions near the interface end up, and so the interface's dipole. Melting eight pairs again in r²SCAN moved their mean barriers by up to 0.7 eV, and the standard errors leave that out.", "A stack has a gap if r²SCAN gives it over 0.3 eV at its one k-point. The others are averaged in, and the mean is unsound if they are the majority.", "By our own rule, a cell is partly crystallised if its cations' strongest Bragg peak is over half a perfect crystal's. Glassy ones have 0.15 to 0.4 of it, and some lie between.", "The hybrid's gaps of these glasses can miss those of real films by about 2 eV either way. Silica's is 9.9 eV against a measured 8.9 (Afanas'ev and Stesmans, 2000)."], "this_stack": {"electron_barrier_ev": -0.256, "hole_barrier_ev": 3.017, "r2scan_gap_at_one_k_point_ev": 0.442}, "mean_of_all_stacks": {"electron_barrier_ev": 0.421, "hole_barrier_ev": 2.34, "percent_with_a_gap": 80.0}, "partly_crystallised": false, "strongest_bragg_peak_of_the_cations": 0.152, "mean_atom_of_the_channel_faces": {"bonds_to_insulator_anions": 2.125, "bonds_to_insulator_cations": 0.062, "bonds_along_the_face": 0.0, "share_with_under_four_bonds": 0.0}, "largest_force_left_ev_angstrom": 0.07, "quench_ps": 15.3, "structure_from_learned_potential": {"lattice_angstrom": [[11.361, 0.0, 0.0], [0.0, 11.361, 0.0], [0.0, 0.0, 34.406]], "sites_fractional": [["Ge", 0.0104, 0.0158, 0.4092], ["Ge", 0.2161, 0.2548, 0.4164], ["Ge", 0.9511, 0.4962, 0.4342], ["Ge", 0.2873, 0.7615, 0.4182], ["Ge", 0.484, 0.9817, 0.4097], ["Ge", 0.7858, 0.2701, 0.4127], ["Ge", 0.5126, 0.5091, 0.4068], ["Ge", 0.7079, 0.72, 0.4186], ["Ge", 0.1061, 0.3997, 0.3747], ["Ge", 0.367, 0.1355, 0.3764], ["Ge", 0.1339, 0.8677, 0.3767], ["Ge", 0.3751, 0.6257, 0.3692], ["Ge", 0.6392, 0.3758, 0.3712], ["Ge", 0.873, 0.1238, 0.3685], ["Ge", 0.6231, 0.867, 0.3715], ["Ge", 0.8703, 0.6228, 0.3793], ["Ge", 0.0052, 0.2553, 0.3308], ["Ge", 0.2511, 0.0017, 0.3328], ["Ge", 0.0002, 0.7474, 0.3351], ["Ge", 0.2473, 0.4968, 0.3309], ["Ge", 0.5014, 0.2506, 0.3329], ["Ge", 0.7463, 0.9957, 0.3307], ["Ge", 0.4994, 0.75, 0.3291], ["Ge", 0.7572, 0.5033, 0.3309], ["Ge", 0.125, 0.125, 0.2889], ["Ge", 0.375, 0.375, 0.2889], ["Ge", 0.125, 0.625, 0.2889], ["Ge", 0.375, 0.875, 0.2889], ["Ge", 0.625, 0.125, 0.2889], ["Ge", 0.875, 0.375, 0.2889], ["Ge", 0.625, 0.625, 0.2889], ["Ge", 0.875, 0.875, 0.2889], ["Ge", 0.0, 0.0, 0.2476], ["Ge", 0.25, 0.25, 0.2476], ["Ge", 0.0, 0.5, 0.2476], ["Ge", 0.25, 0.75, 0.2476], ["Ge", 0.5, 0.0, 0.2476], ["Ge", 0.75, 0.25, 0.2476], ["Ge", 0.5, 0.5, 0.2476], ["Ge", 0.75, 0.75, 0.2476], ["Ge", 0.125, 0.375, 0.2064], ["Ge", 0.375, 0.125, 0.2064], ["Ge", 0.125, 0.875, 0.2064], ["Ge", 0.375, 0.625, 0.2064], ["Ge", 0.625, 0.375, 0.2064], ["Ge", 0.875, 0.125, 0.2064], ["Ge", 0.625, 0.875, 0.2064], ["Ge", 0.875, 0.625, 0.2064], ["Ge", 0.0, 0.25, 0.1651], ["Ge", 0.25, 0.0, 0.1651], ["Ge", 0.0, 0.75, 0.1651], ["Ge", 0.25, 0.5, 0.1651], ["Ge", 0.5, 0.25, 0.1651], ["Ge", 0.75, 0.0, 0.1651], ["Ge", 0.5, 0.75, 0.1651], ["Ge", 0.75, 0.5, 0.1651], ["Ge", 0.125, 0.125, 0.1238], ["Ge", 0.375, 0.375, 0.1238], ["Ge", 0.125, 0.625, 0.1238], ["Ge", 0.375, 0.875, 0.1238], ["Ge", 0.625, 0.125, 0.1238], ["Ge", 0.875, 0.375, 0.1238], ["Ge", 0.625, 0.625, 0.1238], ["Ge", 0.875, 0.875, 0.1238], ["Ge", 0.9983, 0.0047, 0.0806], ["Ge", 0.2477, 0.2543, 0.0799], ["Ge", 0.0047, 0.5008, 0.0818], ["Ge", 0.245, 0.7539, 0.0811], ["Ge", 0.4996, 0.0053, 0.0799], ["Ge", 0.7534, 0.2449, 0.0834], ["Ge", 0.4965, 0.5071, 0.0826], ["Ge", 0.7444, 0.7533, 0.0816], ["Ge", 0.1327, 0.3873, 0.0365], ["Ge", 0.3823, 0.1409, 0.037], ["Ge", 0.1288, 0.8895, 0.038], ["Ge", 0.3609, 0.6212, 0.04], ["Ge", 0.6344, 0.3813, 0.0475], ["Ge", 0.8736, 0.1282, 0.0381], ["Ge", 0.6197, 0.8753, 0.0379], ["Ge", 0.8789, 0.6317, 0.043], ["Ge", 0.981, 0.2757, 0.9981], ["Ge", 0.274, 0.0011, 0.995], ["Ge", 0.9797, 0.776, 0.0015], ["Ge", 0.287, 0.4784, 0.9857], ["Ge", 0.5071, 0.2914, 0.0004], ["Ge", 0.7571, 0.9898, 0.9959], ["Ge", 0.4627, 0.7702, 0.9998], ["Ge", 0.7749, 0.4822, 0.0059], ["Zn", 0.1809, 0.9152, 0.7192], ["O", 0.7128, 0.5379, 0.8215], ["Zn", 0.0773, 0.5452, 0.5944], ["O", 0.237, 0.2848, 0.4674], ["O", 0.6311, 0.3362, 0.8851], ["Zn", 0.5056, 0.3713, 0.6308], ["O", 0.921, 0.3453, 0.4229], ["Zn", 0.8716, 0.5933, 0.8016], ["O", 0.1548, 0.2838, 0.8861], ["Zn", 0.3589, 0.9729, 0.6641], ["O", 0.0987, 0.7639, 0.7198], ["O", 0.4716, 0.6842, 0.6707], ["O", 0.0736, 0.4127, 0.6303], ["Zn", 0.7135, 0.8925, 0.8], ["Zn", 0.4912, 0.7829, 0.7194], ["O", 0.9018, 0.8961, 0.6259], ["Zn", 0.4677, 0.8281, 0.8371], ["Zn", 0.8938, 0.8499, 0.4835], ["O", 0.9529, 0.1731, 0.7845], ["Zn", 0.2197, 0.4381, 0.9004], ["Zn", 0.1417, 0.6353, 0.4945], ["O", 0.2074, 0.0382, 0.862], ["O", 0.2257, 0.5791, 0.7938], ["O", 0.9759, 0.5116, 0.7011], ["Zn", 0.1132, 0.2028, 0.7584], ["Zn", 0.0464, 0.0423, 0.8799], ["Zn", 0.2188, 0.6955, 0.8479], ["Hf", 0.3043, 0.6863, 0.6414], ["Zn", 0.164, 0.1428, 0.6754], ["Hf", 0.2766, 0.1705, 0.5158], ["O", 0.6089, 0.8974, 0.7354], ["Zn", 0.9747, 0.5609, 0.8774], ["O", 0.3539, 0.8974, 0.7141], ["Zn", 0.3992, 0.5697, 0.798], ["O", 0.7557, 0.2924, 0.8093], ["O", 0.1319, 0.6674, 0.6317], ["O", 0.8527, 0.2957, 0.7167], ["Hf", 0.9975, 0.0477, 0.618], ["Zn", 0.6867, 0.3545, 0.7051], ["O", 0.4182, 0.2073, 0.8405], ["Zn", 0.1604, 0.7041, 0.9295], ["O", 0.0187, 0.2134, 0.9525], ["O", 0.3697, 0.885, 0.9816], ["O", 0.3268, 0.0749, 0.5635], ["O", 0.2866, 0.3077, 0.5541], ["Zn", 0.5418, 0.6299, 0.6215], ["O", 0.589, 0.2758, 0.9573], ["O", 0.8544, 0.5123, 0.4757], ["Zn", 0.8888, 0.3311, 0.7707], ["O", 0.3848, 0.9444, 0.8065], ["Hf", 0.8096, 0.1295, 0.8281], ["O", 0.1556, 0.1341, 0.6153], ["O", 0.6981, 0.0355, 0.9511], ["Zn", 0.2415, 0.9519, 0.5887], ["Zn", 0.127, 0.3923, 0.5013], ["O", 0.6362, 0.0687, 0.5278], ["O", 0.6222, 0.7723, 0.8213], ["O", 0.9267, 0.6251, 0.5778], ["Zn", 0.6397, 0.9412, 0.9055], ["O", 0.0125, 0.7192, 0.9546], ["Zn", 0.644, 0.4133, 0.7867], ["O", 0.8145, 0.4254, 0.6422], ["O", 0.6024, 0.3444, 0.5184], ["O", 0.6848, 0.0877, 0.8716], ["O", 0.8934, 0.4242, 0.8884], ["Zn", 0.112, 0.897, 0.5178], ["O", 0.4314, 0.4136, 0.4352], ["Zn", 0.7656, 0.84, 0.7274], ["O", 0.8456, 0.3954, 0.5533], ["Zn", 0.6116, 0.4371, 0.9297], ["Zn", 0.0436, 0.1224, 0.4811], ["O", 0.1446, 0.0235, 0.762], ["O", 0.0995, 0.9813, 0.6719], ["O", 0.4442, 0.1585, 0.7471], ["O", 0.4179, 0.5196, 0.5179], ["O", 0.1859, 0.0276, 0.4978], ["O", 0.9015, 0.1062, 0.572], ["Zn", 0.144, 0.7009, 0.768], ["O", 0.2858, 0.7796, 0.9004], ["O", 0.8732, 0.9535, 0.8124], ["O", 0.0135, 0.8847, 0.8907], ["O", 0.4988, 0.2209, 0.6018], ["O", 0.1265, 0.8027, 0.8141], ["O", 0.1374, 0.5841, 0.8837], ["O", 0.3223, 0.8599, 0.6266], ["Zn", 0.7066, 0.6767, 0.8609], ["Zn", 0.823, 0.1311, 0.6975], ["O", 0.7435, 0.2494, 0.462], ["O", 0.7534, 0.7776, 0.464], ["Zn", 0.6904, 0.7436, 0.5205], ["O", 0.7016, 0.5384, 0.9647], ["O", 0.8707, 0.3787, 0.9832], ["O", 0.5887, 0.5958, 0.8966], ["O", 0.1224, 0.2827, 0.7025], ["O", 0.8682, 0.8785, 0.9808], ["Zn", 0.1371, 0.4367, 0.7959], ["Zn", 0.4241, 0.6756, 0.4949], ["O", 0.9263, 0.1528, 0.8708], ["Zn", 0.8964, 0.5904, 0.5228], ["O", 0.953, 0.9912, 0.4582], ["O", 0.7056, 0.4895, 0.7391], ["Zn", 0.9673, 0.0089, 0.7666], ["Hf", 0.3198, 0.2139, 0.6051], ["O", 0.1506, 0.5243, 0.5405], ["Zn", 0.3946, 0.0019, 0.7564], ["O", 0.737, 0.8, 0.9075], ["Zn", 0.9497, 0.8002, 0.575], ["O", 0.7993, 0.7086, 0.7647], ["Zn", 0.2467, 0.2021, 0.8479], ["O", 0.3483, 0.1381, 0.6637], ["O", 0.1028, 0.138, 0.4258], ["Hf", 0.9542, 0.3582, 0.6703], ["Zn", 0.6048, 0.1694, 0.4774], ["Zn", 0.7808, 0.0171, 0.5481], ["O", 0.7009, 0.6732, 0.6128], ["O", 0.5063, 0.7212, 0.9531], ["O", 0.396, 0.6733, 0.8448], ["Zn", 0.6598, 0.1844, 0.9171], ["O", 0.5984, 0.4728, 0.5987], ["O", 0.2191, 0.3738, 0.9544], ["Zn", 0.9695, 0.8286, 0.8397], ["Zn", 0.3932, 0.2703, 0.7859], ["Zn", 0.9373, 0.2604, 0.5546], ["O", 0.8726, 0.9797, 0.7203], ["O", 0.3287, 0.3731, 0.6298], ["O", 0.3906, 0.8732, 0.4317], ["Zn", 0.5518, 0.9403, 0.4999], ["Zn", 0.896, 0.8323, 0.9238], ["O", 0.9301, 0.1727, 0.6528], ["O", 0.8485, 0.7432, 0.6888], ["Zn", 0.4761, 0.2156, 0.6941], ["Zn", 0.7601, 0.4048, 0.8562], ["O", 0.4833, 0.6373, 0.7518], ["O", 0.7159, 0.5851, 0.5371], ["Zn", 0.972, 0.8683, 0.6868], ["O", 0.4359, 0.4253, 0.985], ["Zn", 0.6157, 0.0753, 0.7446], ["O", 0.0862, 0.5069, 0.4601], ["O", 0.4833, 0.9447, 0.8814], ["O", 0.2893, 0.598, 0.9511], ["O", 0.3771, 0.6075, 0.5976], ["O", 0.5665, 0.0224, 0.4514], ["Zn", 0.0896, 0.6233, 0.6856], ["Zn", 0.5535, 0.2059, 0.551], ["Zn", 0.3152, 0.9504, 0.9014], ["O", 0.4411, 0.1929, 0.4983], ["Zn", 0.5677, 0.499, 0.543], ["O", 0.8196, 0.8559, 0.538], ["Zn", 0.2111, 0.409, 0.668], ["O", 0.5936, 0.6192, 0.4353], ["Zn", 0.5233, 0.0723, 0.8415], ["Hf", 0.777, 0.5151, 0.5944], ["O", 0.527, 0.7882, 0.5162], ["Zn", 0.639, 0.6473, 0.7778], ["O", 0.2715, 0.561, 0.6871], ["Zn", 0.7596, 0.3874, 0.5008], ["O", 0.0253, 0.7566, 0.5061], ["Zn", 0.793, 0.7762, 0.6385], ["O", 0.3847, 0.4676, 0.8893], ["Zn", 0.4808, 0.3612, 0.8588], ["Zn", 0.445, 0.5361, 0.7058], ["O", 0.2506, 0.0546, 0.9464], ["Zn", 0.448, 0.3701, 0.4872], ["O", 0.6565, 0.0572, 0.7981], ["O", 0.0656, 0.2422, 0.5189], ["Zn", 0.3091, 0.4836, 0.5628], ["O", 0.9738, 0.4632, 0.7919], ["O", 0.0829, 0.9164, 0.5742], ["O", 0.2173, 0.2871, 0.7941], ["O", 0.2762, 0.703, 0.4671], ["Hf", 0.4149, 0.6354, 0.9048], ["Zn", 0.2136, 0.9531, 0.8126], ["O", 0.4779, 0.4145, 0.8006], ["Zn", 0.8374, 0.5913, 0.7206], ["Zn", 0.981, 0.2889, 0.9008], ["Zn", 0.1895, 0.2121, 0.9392], ["Zn", 0.6696, 0.6852, 0.941], ["O", 0.8883, 0.6819, 0.8506], ["O", 0.5181, 0.3866, 0.6875], ["O", 0.6505, 0.1741, 0.7008]]}, "structure_after_r2scan": {"lattice_angstrom": [[11.361, 0.0, 0.0], [0.0, 11.361, 0.0], [0.0, 0.0, 34.406]], "sites_fractional": [["Ge", 0.0093, 0.015, 0.4078], ["Ge", 0.2115, 0.2551, 0.4141], ["Ge", 0.9411, 0.4944, 0.4326], ["Ge", 0.2826, 0.7587, 0.4161], ["Ge", 0.4768, 0.9791, 0.4082], ["Ge", 0.7827, 0.2669, 0.4107], ["Ge", 0.5086, 0.5098, 0.406], ["Ge", 0.6985, 0.7214, 0.4178], ["Ge", 0.1028, 0.4039, 0.3742], ["Ge", 0.3638, 0.1357, 0.3762], ["Ge", 0.1304, 0.8663, 0.376], ["Ge", 0.3719, 0.6232, 0.368], ["Ge", 0.6366, 0.3766, 0.3711], ["Ge", 0.872, 0.1217, 0.3675], ["Ge", 0.6179, 0.8686, 0.3706], ["Ge", 0.8607, 0.6236, 0.3797], ["Ge", 0.0057, 0.2557, 0.3305], ["Ge", 0.2503, 0.0006, 0.3322], ["Ge", 0.9969, 0.7451, 0.3344], ["Ge", 0.2451, 0.4938, 0.3295], ["Ge", 0.4999, 0.2495, 0.3324], ["Ge", 0.7449, 0.9942, 0.3296], ["Ge", 0.4974, 0.7479, 0.3282], ["Ge", 0.7553, 0.5021, 0.3301], ["Ge", 0.125, 0.125, 0.2889], ["Ge", 0.375, 0.375, 0.2889], ["Ge", 0.125, 0.625, 0.2889], ["Ge", 0.375, 0.875, 0.2889], ["Ge", 0.625, 0.125, 0.2889], ["Ge", 0.875, 0.375, 0.2889], ["Ge", 0.625, 0.625, 0.2889], ["Ge", 0.875, 0.875, 0.2889], ["Ge", 0.0, 0.0, 0.2476], ["Ge", 0.25, 0.25, 0.2476], ["Ge", 0.0, 0.5, 0.2476], ["Ge", 0.25, 0.75, 0.2476], ["Ge", 0.5, 0.0, 0.2476], ["Ge", 0.75, 0.25, 0.2476], ["Ge", 0.5, 0.5, 0.2476], ["Ge", 0.75, 0.75, 0.2476], ["Ge", 0.125, 0.375, 0.2064], ["Ge", 0.375, 0.125, 0.2064], ["Ge", 0.125, 0.875, 0.2064], ["Ge", 0.375, 0.625, 0.2064], ["Ge", 0.625, 0.375, 0.2064], ["Ge", 0.875, 0.125, 0.2064], ["Ge", 0.625, 0.875, 0.2064], ["Ge", 0.875, 0.625, 0.2064], ["Ge", 0.0, 0.25, 0.1651], ["Ge", 0.25, 0.0, 0.1651], ["Ge", 0.0, 0.75, 0.1651], ["Ge", 0.25, 0.5, 0.1651], ["Ge", 0.5, 0.25, 0.1651], ["Ge", 0.75, 0.0, 0.1651], ["Ge", 0.5, 0.75, 0.1651], ["Ge", 0.75, 0.5, 0.1651], ["Ge", 0.125, 0.125, 0.1238], ["Ge", 0.375, 0.375, 0.1238], ["Ge", 0.125, 0.625, 0.1238], ["Ge", 0.375, 0.875, 0.1238], ["Ge", 0.625, 0.125, 0.1238], ["Ge", 0.875, 0.375, 0.1238], ["Ge", 0.625, 0.625, 0.1238], ["Ge", 0.875, 0.875, 0.1238], ["Ge", 0.9968, 0.0044, 0.0809], ["Ge", 0.2469, 0.2535, 0.0804], ["Ge", 0.0051, 0.4993, 0.0819], ["Ge", 0.2462, 0.7522, 0.0812], ["Ge", 0.4994, 0.0033, 0.0803], ["Ge", 0.7522, 0.2452, 0.0838], ["Ge", 0.4951, 0.5082, 0.083], ["Ge", 0.7441, 0.7527, 0.0821], ["Ge", 0.129, 0.3816, 0.0363], ["Ge", 0.3801, 0.1376, 0.0373], ["Ge", 0.1262, 0.8864, 0.0383], ["Ge", 0.3578, 0.6165, 0.0394], ["Ge", 0.6313, 0.3809, 0.048], ["Ge", 0.8683, 0.1247, 0.0381], ["Ge", 0.6161, 0.8702, 0.0378], ["Ge", 0.876, 0.6286, 0.0433], ["Ge", 0.976, 0.2703, 0.9988], ["Ge", 0.2715, 0.9964, 0.9957], ["Ge", 0.9766, 0.7729, 0.0024], ["Ge", 0.2803, 0.4688, 0.9872], ["Ge", 0.506, 0.287, 0.0013], ["Ge", 0.7529, 0.984, 0.9968], ["Ge", 0.4583, 0.7656, 0.0002], ["Ge", 0.772, 0.4794, 0.006], ["Zn", 0.1795, 0.9017, 0.7195], ["O", 0.7028, 0.5264, 0.8212], ["Zn", 0.0739, 0.5325, 0.5932], ["O", 0.234, 0.2819, 0.4657], ["O", 0.6219, 0.3256, 0.8851], ["Zn", 0.5035, 0.3603, 0.6302], ["O", 0.9159, 0.3413, 0.4236], ["Zn", 0.8635, 0.5794, 0.8017], ["O", 0.1473, 0.2724, 0.8863], ["Zn", 0.3516, 0.9577, 0.6628], ["O", 0.0959, 0.7508, 0.7195], ["O", 0.4667, 0.6738, 0.6707], ["O", 0.0714, 0.3982, 0.6291], ["Zn", 0.6941, 0.8859, 0.7963], ["Zn", 0.4843, 0.7731, 0.7208], ["O", 0.9057, 0.8861, 0.6247], ["Zn", 0.4584, 0.8194, 0.837], ["Zn", 0.8931, 0.8454, 0.4817], ["O", 0.9453, 0.1613, 0.7831], ["Zn", 0.2109, 0.428, 0.9013], ["Zn", 0.1376, 0.6337, 0.4931], ["O", 0.1998, 0.0268, 0.861], ["O", 0.2184, 0.5663, 0.7936], ["O", 0.9727, 0.4961, 0.7002], ["Zn", 0.1059, 0.1892, 0.7571], ["Zn", 0.04, 0.0341, 0.8798], ["Zn", 0.2095, 0.6853, 0.8483], ["Hf", 0.3006, 0.6728, 0.6405], ["Zn", 0.1602, 0.1308, 0.6731], ["Hf", 0.2764, 0.1693, 0.5139], ["O", 0.6115, 0.8822, 0.7381], ["Zn", 0.966, 0.5513, 0.8781], ["O", 0.3532, 0.8895, 0.7137], ["Zn", 0.392, 0.5618, 0.7983], ["O", 0.7487, 0.2813, 0.8086], ["O", 0.1287, 0.6525, 0.6314], ["O", 0.8479, 0.2798, 0.7147], ["Hf", 0.9969, 0.0354, 0.6146], ["Zn", 0.6819, 0.3369, 0.7043], ["O", 0.4093, 0.1981, 0.8402], ["Zn", 0.154, 0.6922, 0.9305], ["O", 0.0107, 0.2067, 0.953], ["O", 0.3672, 0.8813, 0.9819], ["O", 0.3265, 0.068, 0.561], ["O", 0.2887, 0.3023, 0.554], ["Zn", 0.5382, 0.6201, 0.6214], ["O", 0.591, 0.2691, 0.9588], ["O", 0.8415, 0.5075, 0.4741], ["Zn", 0.88, 0.3198, 0.7689], ["O", 0.3604, 0.9053, 0.8015], ["Hf", 0.8043, 0.1183, 0.827], ["O", 0.1565, 0.12, 0.6135], ["O", 0.6943, 0.0266, 0.9512], ["Zn", 0.2425, 0.9447, 0.5872], ["Zn", 0.1218, 0.3883, 0.4979], ["O", 0.6331, 0.0616, 0.5263], ["O", 0.6144, 0.7629, 0.8214], ["O", 0.924, 0.6149, 0.5769], ["Zn", 0.6348, 0.9326, 0.9052], ["O", 0.0076, 0.7158, 0.9554], ["Zn", 0.6357, 0.4024, 0.7859], ["O", 0.8132, 0.4097, 0.6401], ["O", 0.6007, 0.3413, 0.5185], ["O", 0.6822, 0.0798, 0.8725], ["O", 0.8847, 0.4133, 0.8879], ["Zn", 0.1174, 0.898, 0.5148], ["O", 0.4245, 0.419, 0.4353], ["Zn", 0.7668, 0.823, 0.7252], ["O", 0.8452, 0.3912, 0.5508], ["Zn", 0.6065, 0.4279, 0.93], ["Zn", 0.044, 0.1215, 0.479], ["O", 0.1347, 0.0097, 0.7616], ["O", 0.1039, 0.9672, 0.671], ["O", 0.4372, 0.1478, 0.7468], ["O", 0.4181, 0.5169, 0.5155], ["O", 0.1884, 0.0278, 0.4947], ["O", 0.9002, 0.0994, 0.5699], ["Zn", 0.1352, 0.6885, 0.7683], ["O", 0.2774, 0.7707, 0.9007], ["O", 0.8584, 0.9426, 0.8099], ["O", 0.9983, 0.8786, 0.8894], ["O", 0.4999, 0.21, 0.6007], ["O", 0.1091, 0.7858, 0.8146], ["O", 0.1284, 0.5748, 0.8846], ["O", 0.3185, 0.8456, 0.6247], ["Zn", 0.6971, 0.6667, 0.8612], ["Zn", 0.8192, 0.1163, 0.6947], ["O", 0.7359, 0.2417, 0.4597], ["O", 0.7514, 0.7751, 0.463], ["Zn", 0.6896, 0.7372, 0.518], ["O", 0.6966, 0.5311, 0.9646], ["O", 0.8695, 0.3771, 0.9839], ["O", 0.5799, 0.5852, 0.8971], ["O", 0.118, 0.2679, 0.7017], ["O", 0.8648, 0.8742, 0.9817], ["Zn", 0.1294, 0.424, 0.7947], ["Zn", 0.4291, 0.6678, 0.4877], ["O", 0.9195, 0.1443, 0.8695], ["Zn", 0.8881, 0.5618, 0.5237], ["O", 0.9542, 0.9879, 0.457], ["O", 0.7038, 0.4703, 0.7384], ["Zn", 0.9578, 0.997, 0.765], ["Hf", 0.3209, 0.2026, 0.6039], ["O", 0.1469, 0.5183, 0.5388], ["Zn", 0.3842, 0.9951, 0.7582], ["O", 0.7293, 0.7904, 0.908], ["Zn", 0.9562, 0.7872, 0.568], ["O", 0.7932, 0.6906, 0.7629], ["Zn", 0.2366, 0.1915, 0.8473], ["O", 0.3462, 0.1233, 0.6622], ["O", 0.0997, 0.1383, 0.4241], ["Hf", 0.952, 0.3435, 0.6689], ["Zn", 0.6006, 0.1588, 0.4751], ["Zn", 0.7785, 0.0104, 0.546], ["O", 0.6994, 0.6593, 0.6157], ["O", 0.4975, 0.715, 0.9532], ["O", 0.3868, 0.6633, 0.8453], ["Zn", 0.6586, 0.1764, 0.9184], ["O", 0.594, 0.4632, 0.5981], ["O", 0.2126, 0.3643, 0.9548], ["Zn", 0.9517, 0.8188, 0.8393], ["Zn", 0.3855, 0.2608, 0.7857], ["Zn", 0.9378, 0.2553, 0.5537], ["O", 0.8692, 0.9656, 0.7177], ["O", 0.328, 0.3569, 0.6313], ["O", 0.3861, 0.869, 0.4302], ["Zn", 0.5465, 0.932, 0.4985], ["Zn", 0.8882, 0.825, 0.9251], ["O", 0.9303, 0.1582, 0.6512], ["O", 0.8519, 0.7285, 0.687], ["Zn", 0.4691, 0.2023, 0.6931], ["Zn", 0.7515, 0.3925, 0.8558], ["O", 0.4794, 0.6248, 0.7517], ["O", 0.7114, 0.5823, 0.5384], ["Zn", 0.9731, 0.8573, 0.6843], ["O", 0.4298, 0.415, 0.9842], ["Zn", 0.6094, 0.0657, 0.7445], ["O", 0.0733, 0.5071, 0.4603], ["O", 0.4764, 0.9397, 0.88], ["O", 0.2824, 0.5875, 0.9514], ["O", 0.3743, 0.5938, 0.5971], ["O", 0.5607, 0.0135, 0.4503], ["Zn", 0.0851, 0.6105, 0.6853], ["Zn", 0.5534, 0.2006, 0.5494], ["Zn", 0.3079, 0.9412, 0.9017], ["O", 0.4405, 0.1908, 0.4964], ["Zn", 0.5642, 0.4967, 0.542], ["O", 0.8181, 0.8499, 0.5365], ["Zn", 0.2079, 0.3972, 0.6673], ["O", 0.5804, 0.6251, 0.4358], ["Zn", 0.5237, 0.0741, 0.8447], ["Hf", 0.771, 0.5054, 0.5942], ["O", 0.525, 0.7794, 0.5142], ["Zn", 0.6328, 0.6384, 0.7782], ["O", 0.2685, 0.5483, 0.6869], ["Zn", 0.7537, 0.3762, 0.497], ["O", 0.0281, 0.7599, 0.5065], ["Zn", 0.8018, 0.7641, 0.6354], ["O", 0.3754, 0.4577, 0.8893], ["Zn", 0.4721, 0.3537, 0.8587], ["Zn", 0.4417, 0.5247, 0.7052], ["O", 0.2454, 0.0469, 0.9466], ["Zn", 0.4502, 0.3658, 0.4854], ["O", 0.6423, 0.0522, 0.7987], ["O", 0.0657, 0.2384, 0.5179], ["Zn", 0.3071, 0.4794, 0.5585], ["O", 0.9664, 0.4512, 0.7901], ["O", 0.0836, 0.9101, 0.5717], ["O", 0.2092, 0.2738, 0.7932], ["O", 0.2729, 0.697, 0.4646], ["Hf", 0.406, 0.6253, 0.9053], ["Zn", 0.1969, 0.9357, 0.8128], ["O", 0.47, 0.4047, 0.8001], ["Zn", 0.8332, 0.5753, 0.7195], ["Zn", 0.9729, 0.2787, 0.9012], ["Zn", 0.1827, 0.2038, 0.9399], ["Zn", 0.6596, 0.6768, 0.9413], ["O", 0.8767, 0.6688, 0.8505], ["O", 0.5148, 0.3727, 0.6874], ["O", 0.6449, 0.1568, 0.6995]]}, "definitions": "The barrier for holes is the channel's valence edge less the insulator's, and that for electrons is the insulator's conduction edge less the channel's. By our own rule, the glass's valence edge passes over one filled level for every 20 anions, which in oxides usually puts it 0.2 to 0.7 eV under the highest, and with nitrogen can put it further. Its conduction edge passes over up to as many empty levels that are spread over fewer than ten atoms.", "run_times": ["r²SCAN and HSE06 on the channel's crystal in our DFT code (8 atoms): 44 s on 16 vCPUs (Intel Xeon).", "melt, quench and vibrations of the glass with PET-MAD, 6 runs (134 atoms): 1,139 to 3,505 s each on 4 vCPUs (AMD EPYC, Intel Xeon).", "r²SCAN relaxation of the glass in our DFT code, 6 runs (134 atoms): 157 to 312 s each on 16 vCPUs (AMD EPYC, Intel Xeon).", "levels of the glass in our DFT code, once with HSE06 and twice with dielectric-dependent PBE0, 6 runs (134 atoms): 590 to 1,061 s each on 16 vCPUs (AMD EPYC, Intel Xeon).", "melt and quench of the insulator on the channel with PET-MAD, 10 runs (268 atoms): 628 to 1,783 s each on 16 vCPUs (AMD EPYC, Intel Xeon).", "r²SCAN relaxation of the stack in our DFT code, 10 runs (268 atoms): 298 to 1,654 s each on 16 vCPUs (AMD EPYC, Intel Xeon)."]}